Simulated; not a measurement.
{"formula": "C34H26", "space_group": "P-1", "property": "effective masses", "method": {"name": "r²SCAN+rVV10 without spin–orbit coupling or phonons, as the bare bands' conductivity masses, averaged over each edge's carriers at 300 K", "program": "The DFT code and BoltzTraP2 26.3.1"}, "notes": ["A carrier's mass is the harmonic mean over directions.", "The distance to the next band is the least at one k-point, among the states within 0.1 eV of the edge.", "Coordinates of k are in the reciprocal axes of the conventional cell.", "The remaining notes are on the crystal's structure and ground state.", "In a crystal of molecules, the gap in r²SCAN+rVV10 was typically 35 to 45% narrower than by G₀W₀ in our tests."], "values": {"electron_mass_mₑ": 3.3, "electron_masses_by_direction_mₑ": {"at 15° from b": 1.5, "at 20° from the normal to the ab plane": 5.0, "at 24° from a": 33}, "electron_density_of_states_mass_mₑ": 5.0, "effective_density_of_conduction_states_at_300_K_per_cm3": 2.8e+20, "conduction_bottom_at": "Γ", "distance_to_the_next_conduction_band_eV": 0.64, "hole_mass_mₑ": 5.1, "hole_masses_by_direction_mₑ": {"at 14° from [110]": 2.8, "at 26° from [1−10]": 5.5, "at 11° from [01−1]": 21}, "hole_density_of_states_mass_mₑ": 5.8, "effective_density_of_valence_states_at_300_K_per_cm3": 3.5e+20, "valence_top_at": "zone-boundary point k = (0, 0.5, 0)", "distance_to_the_next_valence_band_eV": 0.5}, "structure": {"cell": {"a": 7.154, "b": 9.165, "c": 10.127, "alpha": 70.12, "beta": 74.14, "gamma": 74.15}, "sites": [["C", "2i", 0.0117, 0.5107, 0.3244], ["C", "2i", 0.0513, 0.2179, 0.2821], ["C", "2i", 0.0371, 0.1423, 0.9938], ["C", "2i", 0.1148, 0.6631, 0.7504], ["C", "2i", 0.1328, 0.5178, 0.7257], ["C", "2i", 0.138, 0.9032, 0.9193], ["C", "2i", 0.176, 0.3923, 0.3557], ["C", "2i", 0.1937, 0.2458, 0.3353], ["C", "2i", 0.1745, 0.0496, 0.913], ["C", "2i", 0.2796, 0.684, 0.7965], ["C", "2i", 0.2928, 0.7911, 0.8557], ["C", "2i", 0.3516, 0.109, 0.8186], ["C", "2i", 0.319, 0.7682, 0.3628], ["C", "2i", 0.4022, 0.1123, 0.6742], ["C", "2i", 0.3682, 0.7705, 0.2194], ["C", "2i", 0.468, 0.1694, 0.87], ["C", "2i", 0.435, 0.8264, 0.4158], ["H", "2i", -0.0073, 0.6245, 0.3422], ["H", "2i", 0.0674, 0.1023, 0.2689], ["H", "2i", 0.0615, 0.2578, 0.9835], ["H", "2i", 0.2637, 0.427, 0.7454], ["H", "2i", 0.1917, 0.7213, 0.4338], ["H", "2i", 0.3191, 0.1515, 0.3618], ["H", "2i", 0.2865, 0.4124, 0.3991], ["H", "2i", 0.3104, 0.0691, 0.6321], ["H", "2i", 0.2792, 0.7256, 0.1768], ["H", "2i", 0.4168, 0.6007, 0.7742], ["H", "2i", 0.4288, 0.1677, 0.9817], ["H", "2i", 0.3983, 0.8235, 0.5278], ["H", "2i", 0.4419, 0.7899, 0.8635]], "relaxed_in": "r²SCAN+rVV10", "starting_structure": "a measured one from the Crystallography Open Database"}, "ground_state": {"method": "r²SCAN+rVV10", "program": "dft", "energy_above_hull_meV_per_atom": 171, "magnetic_order": "none"}, "notes_on_the_results": {"notes": ["The remaining notes are on the crystal's structure and ground state.", "Its volume ends 6% smaller than in the measured structure from which it began. The calculation leaves out thermal and zero-point expansion."], "on_the_method": {"known_error": "We have no test on crystals of molecules or on bands as narrow as its electrons' and holes', whose masses depend strongly on the functional, and whose real carriers often hop as small polarons."}}, "run_times": {"this_property": ["r²SCAN+rVV10 single point with band energies, 6 runs (60 atoms, 18 k-points): from 8 s (bands at 1 k-point) to 51 s (bands at 320 k-points) on 16 vCPUs (AMD EPYC), summing to 3.3 min.", "BoltzTraP2, band interpolation and Boltzmann transport (60 atoms, 2 bands, 569 irreducible k-points): 5 s on 4 vCPUs (AMD EPYC).", "Together these used 53 vCPU-minutes."]}}